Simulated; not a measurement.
{"fragment": "Hf(CpH)Cl", "formula": "HfC5H6Cl", "abbreviations": {"CpH": "cyclopentadiene, C5H6"}, "face": "HfN(100)", "about": "Part of a network of reactions for the thermal atomic layer deposition of HfN on itself. The slab was cut from the crystal at rev-vdW-DF2's lattice (a = 4.529 Å), and is 6.9 Å thick, with its lowest 50% of atoms held and Hf and N outermost. In rev-vdW-DF2 it had the lowest surface energy of 6 endings with the film's own formula, of 6 low-index faces that aren't polar, each in its smallest cell. In rev-vdW-DF2's tests of this slab with Cl, CO and an adatom, a finer k-mesh than the energies' moved an energy of adsorption by up to 0.02 eV (1.1%), a wider cell (where the site was the same) by 0.01 eV (0.6%), and more held layers by 0.07 eV (3.0%), where the percentages are of those energies' mean size. Its low work function can bring the program's warning of density in the vacuum, but 7.5 Å more vacuum moved the energies of NH₃, NH₂ and Br by at most 0.001 eV (0.1% of their binding). Vibrations are taken on a rigid slab, so by the reduced mass the stretch of a bond to one of its N, other than H's, can be a quarter or more too low.", "method": "Plane-wave PAW DFT. rev-vdW-DF2 made the structures and vibrations, from starts that learned potentials proposed, and r²SCAN+rVV10, optB88-vdW and RPBE are single points on those structures. optB88-vdW is close kin to rev-vdW-DF2, so their agreement shows little, and RPBE has no dispersion, so it binds large fragments too weakly. A star marks what is adsorbed. Each fragment is alone in its cell on a clean face, where a film that grows is crowded and rough. Energies are electronic, with no zero-point energy unless they say so. The slab is Hf40N40, with its lowest 40 atoms held, in a cell of 1.03 nm² by 25 Å, with a dipole correction. Its k-mesh is 2×2 shifted for structures and 3×3 for energies, which are extrapolated from a Gaussian smearing of 0.2 eV. Each energy had a search for lower electronic states. rev-vdW-DF2's also tested for a magnet, and the other methods have spin only where it found one. Free molecules and solids were relaxed in rev-vdW-DF2 too, in cells and meshes of their own, and each method has one cutoff for them and the slab. Atoms count as bonded within 1.22 times the sum of their covalent radii plus 0.1 Å, and hollows of different stacking aren't told apart. Wavenumbers are with the slab held still, so by the reduced mass the stretch of a bond to one of its atoms is too low, by up to about half where that atom is much the lighter.", "search": "The learned potential PET-MAD relaxed 112 starts, which were made by docking it at random sites. It then tried 96 changes to the lowest. Another learned potential relaxed 144 more starts. DFT relaxed 3 of the proposed structures.", "known_errors": ["Against 9 binding energies of H, O and small molecules on Ru, Rh and Ir, derived from measurements, the mean absolute error was 0.33 eV (29% of the mean size) in rev-vdW-DF2, 0.49 (43%) in r²SCAN+rVV10, 0.33 (29%) in optB88-vdW and 0.29 (25%) in RPBE. In rev-vdW-DF2, all of them were too strong. RPBE's error is mostly that of NH₃ and two alkanes, which it binds too weakly or not at all. In rev-vdW-DF2, 7 differences between them of over 0.2 eV (0.61 on average) were 25% off, and 100% had the right sign. So rev-vdW-DF2 missed our pass mark (0.2 eV and 25%, with differences under 50% off and 85% right in sign). Trends between faces are barely tested. No measured case had a halogen, a precursor or a large ligand, or was on Mo or a compound.", "In all 26 whole reactions that were checked against tabulated enthalpies (of metal halides, carbonyls and RuO₄), all four methods put the way from the gaseous precursor to the film too far uphill, by a mean 1.6 to 1.9 eV a molecule (47% to 57% of the mean size). Their spread doesn't show this error, and how it's shared among the steps is unknown.", "A random 75 early fragments were searched again, about three times as hard and from another seed. In rev-vdW-DF2 that found a state over 0.1 eV lower (3% of a mean formation energy) in 6 of them, by at most 0.8 eV. The larger ones among them had had about 50 to 65 starts on PET-MAD, where later ones have 112."], "first_starts_that_became_something_else_on_PET-MAD": {"HfH(cyclo[CCHCH2CHCH])Cl*": 1}, "formation_energy_eV": {"reaction": "Hf(solid) + 5 CH4(g) + HCl(g) → Hf(CpH)Cl* + 7.5 H2(g)", "rev-vdW-DF2": 2.41, "r²SCAN+rVV10": 2.58, "optB88-vdW": 2.15, "RPBE": 4.3, "range": "2.15 eV, 75% of their mean size (0.43 eV without RPBE)", "signs": "agree"}, "in_rev-vdW-DF2": {"bonded": "Hf to 4 Hf and 1 N; C to 1 Hf; Cl to 1 Hf", "bonds_to_the_slab_Å": {"Hf1–N(s)": [2.13], "Hf1–Hf(s)": [3.1, 3.17, 3.19, 3.19], "C11–Hf(s)": [2.47], "Cl13–Hf(s)": [2.65]}, "own_bonds_Å": {"Hf1–C2": 2.32, "Hf1–C4": 2.45, "C2–C4": 1.41, "Hf1–C6": 2.48, "C4–C6": 1.42, "C6–C8": 1.53, "Hf1–C11": 2.38, "C2–C11": 1.52, "C8–C11": 1.54, "Hf1–Cl13": 2.5}, "bader_charge_e": -0.45, "bader_charges_e": {"Hf1": 1.38, "C2": -0.26, "C4": -0.15, "C6": -0.24, "C8": 0.04, "C11": -0.49, "Cl13": -0.73}, "work_function_eV": {"clean": 2.87, "with_it": 3.66}, "d_band_centre_of_the_bonded_atoms_when_clean_eV": 1.44, "largest_move_of_a_slab_atom_Å": 0.16, "wavenumbers_cm-1": "47 69 74 84 98 142 145 175 226 257 267 333 423 533 620 668 717 791 837 871 889 938 964 996 1040 1045 1111 1120 1229 1246 1354 1393 1429 2770 2916 2937 3076 3106 3138", "poses_and_their_eV_above_it_on_the_structures_mesh": [["Hf to 4 Hf and 1 N; C to 1 Hf; Cl to 1 Hf", 0.0], ["Hf to 4 Hf and 1 N; C to 1 Hf (×2); Cl to 1 Hf", 0.17]], "structure_Å": "Hf1 0.00 0.00 2.11; C2 -1.62 -0.98 3.45; H3 -2.65 -0.64 3.53; C4 -0.57 -0.76 4.37; H5 -0.58 0.02 5.13; C6 0.57 -1.51 3.98; H7 1.49 -1.53 4.56; C8 0.04 -2.73 3.22; H9 0.78 -3.17 2.54; H10 -0.29 -3.53 3.93; C11 -1.14 -2.06 2.49; H12 -1.96 -2.74 2.19; Cl13 1.06 2.21 2.59; Hf(s) 2.09 -1.02 -0.05; Hf(s) -1.05 -2.03 0.02; Hf(s) 1.02 2.11 -0.06; Hf(s) -2.09 1.09 -0.04; N(s) 0.00 0.04 -0.02"}, "run_times": ["a search for a fragment's poses with the learned potential PET-MAD (93 atoms): 715 s on 16 vCPUs (Intel Xeon).", "relaxations with a learned potential, and not DFT (93 atoms): 30 s on one shared H100.", "rev-vdW-DF2 relaxation of a slab, 4 runs (80 to 93 atoms): 41 to 841 s each on 16 vCPUs (AMD EPYC, Intel Xeon).", "rev-vdW-DF2 single point on a slab, with a search for lower electronic states, 3 runs (80 to 93 atoms): 50 to 641 s each on 16 vCPUs (AMD EPYC, Intel Xeon).", "r²SCAN+rVV10 single point on a slab, with a search for lower electronic states, 2 runs (80 to 93 atoms): 185 to 200 s each on 16 vCPUs (AMD EPYC).", "optB88-vdW single point on a slab, with a search for lower electronic states, 2 runs (80 to 93 atoms): 68 to 260 s each on 16 vCPUs (AMD EPYC, Intel Xeon).", "RPBE single point on a slab, with a search for lower electronic states, 2 runs (80 to 93 atoms): 60 to 216 s each on 16 vCPUs (AMD EPYC, Intel Xeon).", "rev-vdW-DF2 force constants of an adsorbate by finite differences in the DFT code, 3 runs (93 atoms): 864 to 1,156 s each on 16 vCPUs (Intel Xeon)."]}